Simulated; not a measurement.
{"formula": "MgCdTe2", "space_group": "R3m", "property": "point defect", "of": {"defect": "Mg on Cd's site"}, "method": {"name": "r²SCAN+rVV10 supercell at one k-point, searched from several starting structures in PBEsol, corrected for its size, and set against HSE06's band edges", "program": "VASP 6.6.1, with our DFT code for the band edges and the permittivity, and pydefect 0.10.1 for the correction", "known_error": "This sort of defect wasn't checked systematically, but donors' levels deeper than 0.1 eV were 0.4 eV from measured ones on average, and anion vacancies' 0.6 eV; formation energies were 0.5 eV off for Schottky and Frenkel pairs, nearly all in halides, and a like calculation of neutral oxygen vacancies was 0.8 eV off."}, "notes": ["Charges from +2 to −2 were calculated, in a supercell of 48 atoms whose images lie 12.1 Å apart. There, at one mean-value k-point, away from Γ, VASP relaxed 15 defect structures with PBEsol, and then, with r²SCAN+rVV10, the best at each charge that the defect held. A relaxation stops, often at its first step in the second functional, once it is predicted to gain under 4 meV more in the first or 8 meV in the second, and that gain is counted. One that runs out of steps may have up to 50 meV left. The size correction (after Kumagai and Oba) uses a static permittivity of 8.6 to 8.7 by axis.", "An electron that might trap itself beside it wasn't sought. Places off the site weren't searched at a charge of 0, and so small an ion may lie lower at one. Only the nearest neighbours are listed, so longer bonds may be left out.", "The remaining notes are on the crystal's structure and ground state.", "The gap in r²SCAN+rVV10 is typically 20 to 30% too narrow, by our tests.", "With spin–orbit coupling a gap in r²SCAN+rVV10 is usually too narrow, so it needn't be nearer the real one than the gap without."], "caution": "Some of these results are doubtful; see the notes after them.", "values": {"host_band_gap_eV": 2.22, "stable_charges": [0], "transition_levels": [], "formation_energy_with_fermi_level_at_valence_band_top_eV": {"0": 0.01}, "formation_energy_with_fermi_level_in_mid_gap_eV": 0.01, "growth_for_these_energies": {"favours_the_defect": "most", "chemical_potentials_from_elements_at_0_K_eV": {"Mg": -1.02, "Cd": 0.0}, "in_equilibrium_with": ["solid MgTe from the Materials Project"]}}, "structure": {"cell": {"a": 4.585, "c": 22.399}, "sites": [["Mg", "3a", 0, 0, 0], ["Cd", "3a", 0, 0, 0.4986], ["Te", "3a", 0, 0, 0.3725], ["Te", "3a", 0, 0, 0.8755]], "relaxed_in": "r²SCAN+rVV10", "starting_structure": "a calculated one from the Alexandria database"}, "ground_state": {"method": "r²SCAN+rVV10", "program": "our DFT code", "energy_above_hull_meV_per_atom": 2, "magnetic_order": "none"}, "notes_on_the_results": {"notes": ["Aligned by the mean electrostatic potential, HSE06's valence-band top lies 0.25 eV below r²SCAN+rVV10's, and its conduction-band bottom 0.13 eV above r²SCAN+rVV10's, whose gap is 1.84 eV with the supercell's settings. These values leave out spin–orbit coupling, which narrows the ground state's gap by 0.26 eV. Unless it is said below, a deep level stays put while those edges move, so its depth changes by that edge's shift.", "The defect is neutral at every Fermi level, with no level in the gap.", "At a charge of 0, it has 4 Te at 2.80 Å, where Cd had 4 Te at 2.82 Å.", "These energies put the crystal 2 meV per atom above its competing phases of other formulas, which is within the functional's error, so it is taken as level with them, which narrows the chemical potentials' range or fixes them.", "With the Fermi level at the valence-band top, the formation energy is 1.09 eV at a charge of +2. By these runs that charge is never stable, and in a larger cell the defect may not keep it."]}, "run_times": {"this_property": ["Our DFT code, r²SCAN single point, 2 runs (4 atoms): 4 s (64 k-points) and 8 s (256 k-points) on 4 vCPUs (AMD EPYC).", "Our DFT code, r²SCAN single point with band energies, 3 runs (4 atoms): from 4 s (196 k-points, bands at 4 k-points) to 11 s (64 k-points, bands at 68 k-points) on 4 vCPUs (AMD EPYC), summing to 20 s.", "Our DFT code, HSE06 single point (4 atoms, 64 k-points): 15 s on 16 vCPUs (AMD EPYC).", "Our DFT code, r²SCAN DFPT Γ-point phonons, permittivity and Born charges with their ground state (4 atoms, 108 k-points, 500-point k-mesh for the density and further k-points of its own for the field's response): 48 s on 4 vCPUs (AMD EPYC).", "pydefect, finite-size charge corrections, 14 runs: 2 to 3 s each on 4 vCPUs (AMD EPYC), summing to 30 s.", "Its runs, timed or not, include those on the perfect crystal, and any on an element, but not those behind its hull of competing phases."]}}